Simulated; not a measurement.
{"formula": "AgMnTaS4", "space_group": "Imma", "property": "band gap", "method": {"name": "HSE06, without phonons or spin–orbit coupling", "program": "dft", "known_error": "In our tests HSE06 left no gap in two magnets that are measured to have one of about 1 eV or more."}, "notes": ["The calculation keeps the crystal's symmetry, so it could miss a gap that needs orbitals or charges to order, or atoms to pair.", "The remaining notes are on the crystal's structure and ground state.", "Without a U, r²SCAN can turn an insulating sulfide or selenide with moments into a metal, as r²SCAN did GaV₄S₈ in our tests, though most such metals had no gap in HSE06 either.", "r²SCAN can give a metal moments that are too large, or that the real one lacks, and can choose the wrong order."], "values": {"band_gap_eV": 0.0}, "structure": {"cell": {"a": 7.147, "b": 7.343, "c": 10.931}, "sites": [["Ag", "4e", 0, 0.25, 0.612], ["Mn", "4a", 0, 0, 0], ["Ta", "4c", 0.25, 0.25, 0.25], ["S", "8h", 0, 0.0181, 0.248], ["S", "8i", 0.2283, 0.25, 0.0261]], "relaxed_in": "r²SCAN", "starting_structure": "a calculated one from the Alexandria database"}, "ground_state": {"method": "r²SCAN", "program": "dft", "energy_above_hull_meV_per_atom": 27, "band_gap_eV": 0.0, "band_gap_with_spin_orbit_eV": 0.0, "magnetic_order": "antiferromagnetic"}, "notes_on_the_results": {"notes": ["The valence and conduction bands overlap, by at least 0.48 eV."]}, "run_times": {"this_property": ["HSE06 single point with band energies, 2 runs (14 atoms, 48 k-points, spin-polarised): 64 s (bands at 9 k-points) and 1.8 min (bands at 11 k-points) on 16 vCPUs (AMD EPYC).", "PBEsol+U single point, 2 runs (14 atoms, 2×2×2 k-mesh, spin-polarised): 7 to 8 s each on 4 vCPUs (AMD EPYC).", "PBEsol+U search for the lowest filling of the orbitals (14 atoms, 2×2×2 k-mesh, spin-polarised, light settings): 7 s on 4 vCPUs (AMD EPYC).", "Together these used 47 vCPU-minutes."]}}